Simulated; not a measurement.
{"formula": "CrSb2", "space_group": "Pnnm", "property": "sound speeds, the Debye temperature, and rough estimates of the thermal conductivity", "method": {"name": "Christoffel's equation for sound, starting from the crystal as relaxed in vdW-DF3-opt2", "program": "VASP 6.6.1", "run_in": "vdW-DF3-opt2", "by_quantity": ["Debye temperature, longitudinal speed of sound, transverse speed of sound: vdW-DF3-opt2, from the elastic constants"], "in_general": "The elastic constants, from strained cells in the ground state's own method, give the speeds and the Debye temperature. Cahill's model gives the conductivity of a glass, and Slack's formula a rough one for the crystal, with no scattering calculated and the anharmonicity guessed from Poisson's ratio. In our test on 51 measured crystals, with r²SCAN's elastic constants, Slack's was typically off by a factor of 2.6, either way. The ground state's own program gives the stresses. Our own scripts fit the elastic constants to them, and apply the published formulas."}, "structure": {"cell": {"a": 6.002, "b": 6.859, "c": 3.293}, "sites": [["Cr", "2a", 0, 0, 0], ["Sb", "4g", 0.1828, 0.3622, 0]], "relaxed_in": "vdW-DF3-opt2", "starting_structure": "a measured one from the Crystallography Open Database"}, "values": {"longitudinal_sound_speed_of_a_polycrystal_in_km/s": 4.4, "shear_sound_speed_of_a_polycrystal_in_km/s": 2.6, "Debye_mean_of_the_sound_speeds_in_km/s": 2.86, "highest_sound_speed_in_any_direction_in_km/s": 4.91, "lowest_sound_speed_in_any_direction_in_km/s": 2.05, "acoustic_impedance_of_a_polycrystal_in_MRayl": 31.9, "Debye_temperature_from_the_elastic_constants_in_K": 301, "least_lattice_thermal_conductivity_at_300_K_by_Cahill's_model_in_W/(m_K)": 0.63, "lattice_thermal_conductivity_at_300_K_by_Slack's_formula_in_W/(m_K)": 12.4}, "notes_on_the_results": {"notes": ["Sound, from the elastic constants by VASP's vdW-DF3-opt2: in a polycrystal 4.40 km/s lengthwise and 2.60 in shear, from a bulk modulus of 74.9 GPa, a shear modulus of 49.0 GPa and a density of 7.24 g/cm³. Its acoustic impedance is 31.9 MRayl.", "The three waves' speeds in km/s are 4.47, 3.11 and 2.81 along a; 4.70, 3.11 and 2.05 along b; 4.10, 2.81 and 2.05 along c. Over all directions they range from 2.05 to 4.91.", "Debye temperature: 301 K, from a mean speed of 2.86 km/s, which is over the single crystal's directions and weights the slowest waves most.", "Cahill's model gives 0.63 W/(m K) at 300 K for the conductivity that its lattice would have as a glass, which is roughly the least that it could have.", "Slack's formula gives 12 W/(m K) at 300 K, for 6 atoms in the primitive cell and a Grüneisen parameter of 1.41, which is only guessed from Poisson's ratio, 0.23. No scattering of phonons was calculated."]}, "run_times": {"this_calculation": ["The learned potential PET-OMat, finite-difference Hessian to precondition DFT's relaxation, 9 runs (12 atoms): 7 to 10 s each on 4 vCPUs (Intel Xeon), summing to 80 s.", "VASP, vdW-DF3-opt2 relaxation in a fixed cell for the elastic constants, 9 runs (12 atoms, 504 k-points, spin-polarised): from 47 min (3 steps) to 5.3 h (7 steps) on 16 vCPUs, summing to 20 h.", "Together these used 314 vCPU-hours."]}}